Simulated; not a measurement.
{"formula": "SmPtSn", "space_group": "P-62m", "property": "orbital make-up of the electronic states", "method": {"name": "r²SCAN, with Löwdin's projections of the states", "program": "our DFT code", "known_error": "In our tests on 61 crystals, our DFT code and VASP agreed within 0.05 eV on a centre and 1 point on a share nine times in ten, but another choice of orbitals often changes a share by 10 to 60% of itself, and typically moves a centre by 0.1 eV, or by 0.3 for an early metal's d and 0.7 for a metal's p."}, "notes": ["Our DFT code projects the states on free atoms' orbitals, made orthogonal by Löwdin's method, and our own script averages over energy, so counts and shares are approximate.", "A shell's centre is the mean energy of the middle 80% of its filled states, over all its element's atoms, and its marks are the means around their 10% and 90% points. Its count includes its share of the bonds, so a formally empty shell has one too.", "Energies are from the Fermi level, and states are counted down to −12 eV, or −17 for Sm 5d, Sn 5s and Sn 5p. A shell may have gaps between its marks, so its centre is a mean and needn't be a level. Weight in a distant band can pull a mark far out, and the centre too.", "Densities of states are of both spins, and are converged to about 5%, except beside narrow peaks and in dips. Those at the Fermi level are averaged over about 0.1 eV, so beside a steep edge they take in its tail.", "The rest of the states lies in shells that aren't named, such as most elements' outer s, or in no orbital, as between the atoms. Most metals' empty p shells aren't projected on, so their neighbours' counts and shares take in part of that weight.", "The d shell of Sm is wide enough to take in part of the neighbours' states, so its weight in the filled states and at the Fermi level can be too high.", "These states are calculated without spin–orbit coupling, which would split Pt 5d and Sn 5p.", "The remaining notes are on the crystal's structure and ground state.", "Sm is calculated as trivalent, with its 4f electrons held in the core, so their moment and levels are left out. Its PAW file is pslibrary's, regenerated with an added f projector that was set by agreement with VASP.", "The ground state's values with spin–orbit coupling are our DFT code's without it, plus the changes that VASP finds in r²SCAN, since our DFT code can't add it with our PAW files that hold 4f electrons in the core."], "values": {"filled_shells": {"Sm 5d": {"electrons_per_atom": 2.2, "centre_eV": -2.87, "lower_mark_eV": -6.5, "upper_mark_eV": -0.5}, "Pt 5d": {"electrons_per_atom": 9.0, "centre_eV": -3.72, "lower_mark_eV": -4.8, "upper_mark_eV": -2.4}, "Sn 5s": {"electrons_per_atom": 1.4, "centre_eV": -8.02, "lower_mark_eV": -9.9, "upper_mark_eV": -3.1}, "Sn 5p": {"electrons_per_atom": 2.8, "centre_eV": -3.2, "lower_mark_eV": -6.0, "upper_mark_eV": -0.8}}, "states_at_the_fermi_level_per_eV_per_atom": 0.29, "mean_states_per_eV_per_atom_in_ranges_from_the_fermi_level": {"−1.5 to 0 eV": 0.46, "−0.3 to 0 eV": 0.28, "0 to 0.3 eV": 0.28, "0 to 1.5 eV": 0.5}, "shares_at_the_fermi_level_percent": {"Sm 5d": 43, "Sn 5p": 19, "Pt 5d": 16, "Sn 5s": 3, "the rest": 19}, "states_at_the_fermi_level_per_eV_per_atom_of_its_element": {"Sm 5d": 0.37, "Pt 5d": 0.14, "Sn 5s": 0.028, "Sn 5p": 0.16}}, "structure": {"cell": {"a": 7.547, "c": 4.083}, "sites": [["Sm", "3f", 0.4083, 0, 0], ["Pt", "1a", 0, 0, 0], ["Pt", "2d", "1/3", "2/3", 0.5], ["Sn", "3g", 0.7449, 0, 0.5]], "relaxed_in": "r²SCAN", "starting_structure": "a calculated one from the Materials Project"}, "ground_state": {"method": "r²SCAN", "program": "our DFT code", "energy_above_hull_meV_per_atom": 0, "magnetic_order_without_4f_moments": "none"}, "notes_on_the_results": {"notes": ["Within 1.5 eV of the Fermi level the density of states, per eV and atom and averaged over about 0.1 eV, is highest (0.85) at −0.85 eV. It stays above half of that from −1.18 to −0.63 eV. Within 1.5 eV of the Fermi level it is lowest (0.28) at −0.15 eV."]}, "run_times": {"this_property": ["Our DFT code, r²SCAN single point with density of states (9 atoms, 324 k-points, 1,600-point k-mesh for the density of states): 27 s on 16 vCPUs (AMD EPYC)."]}}